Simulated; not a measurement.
{"fragment": "Ru(CO)4", "formula": "RuC4O4", "face": "RuAl(100)", "about": "Part of a network of reactions for the thermal atomic layer deposition of RuAl on itself. The slab was cut from the crystal at rev-vdW-DF2's lattice (a = 2.993 Å), and is 8.8 Å thick, with its lowest 57% of atoms held and Al outermost. In rev-vdW-DF2 it had the lowest surface energy of 8 endings of 5 low-index faces that aren't polar, each in its smallest cell, at chemical potentials midway between those of the film's equilibria with its two neighbouring solids. In rev-vdW-DF2's tests of this slab with Cl, CO and an adatom, a finer k-mesh than the energies' moved an energy of adsorption by up to 0.02 eV (0.9%), a wider cell (where the site was the same) by 0.02 eV (0.9%), and more held layers by 0.02 eV (1.2%), where the percentages are of those energies' mean size.", "method": "Plane-wave PAW DFT. rev-vdW-DF2 made the structures and vibrations, from starts that learned potentials proposed, and r²SCAN+rVV10, optB88-vdW and RPBE are single points on those structures. optB88-vdW is close kin to rev-vdW-DF2, so their agreement shows little, and RPBE has no dispersion, so it binds large fragments too weakly. A star marks what is adsorbed. Each fragment is alone in its cell on a clean face, where a film that grows is crowded and rough. Energies are electronic, with no zero-point energy unless they say so. The slab is Al48Ru36, with its lowest 48 atoms held, in a cell of 1.07 nm² by 27.5 Å, with a dipole correction. Its k-mesh is 2×2 shifted for structures and 3×3 for energies, which are extrapolated from a Gaussian smearing of 0.2 eV. Each energy had a search for lower electronic states. rev-vdW-DF2's also tested for a magnet, and the other methods have spin only where it found one. Free molecules and solids were relaxed in rev-vdW-DF2 too, in cells and meshes of their own, and each method has one cutoff for them and the slab. Atoms count as bonded within 1.22 times the sum of their covalent radii plus 0.1 Å, and hollows of different stacking aren't told apart. Wavenumbers are with the slab held still, so by the reduced mass the stretch of a bond to one of its atoms is too low, by up to about half where that atom is much the lighter.", "search": "The learned potential PET-MAD relaxed 112 starts, which were made by bringing the free molecule down onto the face, and as that could put its centre on the slab, 72 more that were docked. It then tried 96 changes to the lowest. Another learned potential relaxed 144 more starts. DFT relaxed 5 of the proposed structures.", "known_errors": ["Against 9 binding energies of H, O and small molecules on Ru, Rh and Ir, derived from measurements, the mean absolute error was 0.33 eV (29% of the mean size) in rev-vdW-DF2, 0.49 (43%) in r²SCAN+rVV10, 0.33 (29%) in optB88-vdW and 0.29 (25%) in RPBE. In rev-vdW-DF2, all of them were too strong. RPBE's error is mostly that of NH₃ and two alkanes, which it binds too weakly or not at all. In rev-vdW-DF2, 7 differences between them of over 0.2 eV (0.61 on average) were 25% off, and 100% had the right sign. So rev-vdW-DF2 missed our pass mark (0.2 eV and 25%, with differences under 50% off and 85% right in sign). Trends between faces are barely tested. No measured case had a halogen, a precursor or a large ligand, or was on Mo or a compound.", "In all 26 whole reactions that were checked against tabulated enthalpies (of metal halides, carbonyls and RuO₄), all four methods put the way from the gaseous precursor to the film too far uphill, by a mean 1.6 to 1.9 eV a molecule (47% to 57% of the mean size). Their spread doesn't show this error, and how it's shared among the steps is unknown.", "A random 75 early fragments were searched again, about three times as hard and from another seed. In rev-vdW-DF2 that found a state over 0.1 eV lower (3% of a mean formation energy) in 6 of them, by at most 0.8 eV. The larger ones among them had had about 50 to 65 starts on PET-MAD, where later ones have 112."], "first_starts_that_became_something_else_on_PET-MAD": {"Ru(CO)3* + CO*": 12}, "adsorption_energy_eV": {"reaction": "Ru(CO)4(g) → Ru(CO)4*", "rev-vdW-DF2": -3.08, "r²SCAN+rVV10": -3.14, "optB88-vdW": -3.11, "RPBE": -1.97, "range": "1.17 eV, 41% of their mean size (0.06 eV without RPBE)", "signs": "agree"}, "formation_energy_eV": {"reaction": "Ru(solid) + 4 CH4(g) + 4 H2O(g) → Ru(CO)4* + 12 H2(g)", "rev-vdW-DF2": 5.95, "r²SCAN+rVV10": 7.09, "optB88-vdW": 5.47, "RPBE": 6.88, "range": "1.62 eV, 26% of their mean size (1.62 eV without RPBE)", "signs": "agree"}, "desorption": {"about": "Whole, by detailed balance with an ideal gas, assuming that every collision sticks with no barrier, on 15 sites a nm². It may react sooner. The adsorbate's atoms vibrate harmonically on a rigid slab, with imaginary modes and those under 50 cm⁻¹ raised to that, which understates the entropy of what is loosely bound.", "°C": [200, 300, 400], "rev-vdW-DF2_zero_point_change_on_adsorbing_eV": -0.01, "free_energy_of_adsorption_at_10_Pa_eV": {"rev-vdW-DF2": [-1.72, -1.45, -1.17], "r²SCAN+rVV10": [-1.79, -1.51, -1.24], "optB88-vdW": [-1.75, -1.48, -1.2], "RPBE": [-0.62, -0.34, -0.07]}, "log10_rate_constant_per_s": {"rev-vdW-DF2": [-14.6, -9.0, -5.1], "r²SCAN+rVV10": [-15.3, -9.6, -5.6], "optB88-vdW": [-14.9, -9.3, -5.4], "RPBE": [-2.8, 0.7, 3.1], "range": [12.5, 10.3, 8.7], "range_without_RPBE": [0.7, 0.6, 0.5]}}, "in_rev-vdW-DF2": {"bonded": "Ru to 4 Al; C to 1 Al (×2)", "bonds_to_the_slab_Å": {"Ru1–Al(s)": [2.76, 2.77, 2.82, 2.83], "C4–Al(s)": [2.11], "C8–Al(s)": [2.1]}, "own_bonds_Å": {"Ru1–C2": 1.92, "C2–O3": 1.16, "Ru1–C4": 2.06, "C4–O5": 1.18, "Ru1–C6": 1.92, "C6–O7": 1.16, "Ru1–C8": 2.06, "C8–O9": 1.18}, "bader_charge_e": -1.79, "bader_charges_e": {"Ru1": 0.05, "C2": 0.85, "O3": -1.12, "C4": 0.44, "O5": -1.09, "C6": 0.85, "O7": -1.12, "C8": 0.44, "O9": -1.09}, "work_function_eV": {"clean": 3.36, "with_it": 4.97}, "largest_move_of_a_slab_atom_Å": 0.13, "wavenumbers_cm-1": "38 41 53 54 57 65 82 107 128 187 190 280 350 354 357 362 431 437 458 466 469 550 563 1763 1808 1945 1978", "poses_and_their_eV_above_it_on_the_structures_mesh": [["Ru to 4 Al; C to 1 Al (×2)", 0.0], ["Ru to 4 Al and 1 Ru; C to 3 Al and 1 Ru; O to 1 Al", 0.02], ["Ru to 4 Al and 1 Ru; C to 4 Al and 1 Ru; O to 2 Al", 0.15], ["Ru to 4 Al; C to 4 Al and 1 Ru; O to 2 Al", 0.15], ["Ru to 2 Al; C to 1 Al; O to 1 Al; C to 4 Al and 1 Ru; O to 2 Al", 0.22]], "structure_Å": "Ru1 0.00 0.00 1.94; C2 -0.30 1.57 3.00; O3 -0.46 2.47 3.72; C4 -2.01 -0.40 2.21; O5 -2.75 -0.54 3.11; C6 0.32 -1.55 3.02; O7 0.50 -2.43 3.75; C8 2.01 0.40 2.20; O9 2.76 0.55 3.10; Al(s) -2.10 -0.42 0.10; Al(s) -0.41 2.03 0.12; Al(s) 2.09 0.41 0.10; Al(s) 0.40 -2.04 0.12"}, "run_times": ["a search for a fragment's poses with the learned potential PET-MAD (93 atoms): 1,359 s on 16 vCPUs (AMD EPYC).", "relaxations with a learned potential, and not DFT (93 atoms): 40 s on one shared H100.", "rev-vdW-DF2 relaxation of a slab, 6 runs (84 to 93 atoms): 28 to 417 s each on 16 vCPUs (AMD EPYC).", "rev-vdW-DF2 single point on a slab, with a search for lower electronic states, 4 runs (84 to 93 atoms): 16 to 367 s each on 16 vCPUs (AMD EPYC).", "r²SCAN+rVV10 single point on a slab, with a search for lower electronic states, 2 runs (84 to 93 atoms): 105 to 198 s each on 16 vCPUs (AMD EPYC).", "optB88-vdW single point on a slab, with a search for lower electronic states, 2 runs (84 to 93 atoms): 30 to 77 s each on 16 vCPUs (AMD EPYC).", "RPBE single point on a slab, with a search for lower electronic states, 2 runs (84 to 93 atoms): 25 to 53 s each on 16 vCPUs (AMD EPYC).", "rev-vdW-DF2 force constants of an adsorbate by finite differences in the DFT code, 2 runs (93 atoms): 396 to 600 s each on 16 vCPUs (AMD EPYC)."]}